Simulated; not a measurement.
{"formula": "Nb2V3Ge", "space_group": "R-3m", "property": "Bader charges", "method": {"name": "r²SCAN, with Bader's analysis of the density", "program": "our DFT code", "known_error": "In our tests on over 100 crystals, our DFT code's and VASP's mean charges of an element differed by 0.01 e in the median, and by about 0.3 e at most, in perchlorates, where our DFT code's match a calculation with all the electrons."}, "notes": ["A Bader charge is not an oxidation state: in a salt it's usually smaller, and in an alloy it also counts how the atoms share the space.", "Our own script averages the atoms' charges, and gives any maximum of the density on a bond between two like atoms of a non-metal or metalloid to those atoms.", "Electrons between the atoms, as in an electride, count as an atom's unless the density has a maximum there."], "caution": "The crystal's structure or ground state is in some doubt; see the notes after the results.", "structure": {"cell": {"a": 4.928, "c": 12.834}, "sites": [["Nb", "6c", 0, 0, 0.3744], ["V", "9d", 0.5, 0, 0.5], ["Ge", "3a", 0, 0, 0]], "relaxed_in": "r²SCAN", "starting_structure": "a calculated one from the Alexandria database"}, "values": {"mean_charges_e": {"Nb": 0.46, "V": 0.14, "Ge": -1.32}, "mean_basin_volumes_Å3": {"Nb": 16.9, "V": 12.7, "Ge": 18.1}}, "ground_state": {"method": "r²SCAN", "program": "our DFT code", "energy_above_hull_meV_per_atom": 30, "magnetic_order": "none"}, "notes_on_the_results": {"notes": ["The remaining notes are on the crystal's structure and ground state.", "Another structure of this formula, one built by analogy with a form of Ta₂V₃Ge, in space group P6_3/mmc, lies 9 meV per atom below the crystal."]}, "run_times": {"this_property": ["Our DFT code, r²SCAN single point with Bader charges (6 atoms, 1,024 k-points): 12 s on 4 vCPUs (AMD EPYC)."]}}